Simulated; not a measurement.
{"formula": "CsMnCl3", "space_group": "R-3m", "property": "phonon spectrum", "method": {"name": "harmonic phonons by finite displacements in r²SCAN+U+rVV10", "program": "The DFT code for the forces and phonopy 4.13 for the interpolation, with our own scripts for the force constants and sums", "known_error": "In our tests of r²SCAN on magnetic insulators, mostly with a U, the highest optical frequency at Γ, without any longitudinal shift, was typically 1% from the measured one and at worst 35% (17 crystals), and the entropy, which lacks the spins' part, up to 22% too low (4)."}, "notes": ["The force constants are from frozen waves at 4 distinct wavevectors, on a superlattice that is at least 14 Å across.", "The LO–TO splitting is from Born charges and ε∞ found by perturbation theory with PBEsol+U, on the crystal as relaxed in PBEsol+U, with a U of 3.9 eV on Mn, so the longitudinal modes and the highest frequency are less sure than the rest.", "The optical frequencies at Γ are without the shift of the longitudinal modes.", "The sums over the modes are given whether or not the crystal survives to each temperature, and leave out anharmonicity, thermal expansion and the spins' part.", "An instability between the calculated wavevectors could be missed, as could a weak one to a uniform strain.", "The Debye temperature is that of a Debye spectrum with the same mean frequency, and can lie far from the usual one, which rests on the sound waves.", "The dispersion's lines are in the reciprocal axes of the conventional cell, and run from Γ up to the wave that doubles the primitive cell. A point with * is interpolated, which is least sure for the lowest branches, and can make a real mode imaginary. At ζ = 0 the longitudinal modes have their shift for that direction.", "Wavevectors q are in the reciprocal axes of the conventional cell.", "The remaining notes are on the crystal's structure and ground state.", "In our tests on five chlorides and bromides, the gap in r²SCAN with a U was up to 1.5 eV too narrow.", "r²SCAN+U+rVV10 can choose the wrong magnetic order, or give one to a crystal that really has none."], "values": {"has_imaginary_modes": false, "highest_frequency_cm-1": 299, "optical_frequencies_at_gamma_cm-1": [45, 45, 48, 48, 52, 52, 57, 64, 64, 72, 72, 75, 85, 95, 95, 105, 105, 108, 123, 125, 125, 141, 141, 141, 141, 152, 153, 157, 157, 160, 160, 186, 200, 200, 216, 216, 229, 233, 233, 254, 262, 293], "highest_longitudinal_frequency_at_gamma_cm-1": 299, "frequencies_at_zone_boundary_cm-1": {"q = (0, 0, 3/2)": [24, 24, 35, 35, 46, 47, 48, 54, 54, 66, 67, 67, 76, 76, 80, 80, 91, 91, 99, 100, 116, 116, 129, 129, 137, 137, 143, 144, 144, 148, 148, 177, 177, 180, 180, 180, 225, 227, 227, 230, 230, 240, 252, 270, 299], "q = (1/2, 0, 1/2)": [38, 40, 42, 46, 48, 53, 55, 58, 58, 62, 67, 71, 80, 85, 89, 96, 97, 99, 100, 102, 117, 119, 119, 128, 132, 138, 146, 147, 152, 154, 160, 161, 162, 180, 186, 199, 202, 216, 217, 232, 242, 249, 254, 264, 282], "q = (0, 1/2, 1)": [40, 43, 45, 46, 47, 51, 56, 59, 62, 64, 66, 75, 80, 81, 87, 89, 93, 97, 100, 111, 114, 114, 126, 129, 132, 133, 144, 146, 149, 153, 162, 165, 178, 179, 180, 191, 211, 214, 226, 229, 238, 244, 257, 267, 279]}, "dispersion_cm-1": {"(ζ, 0, 0)": {"ζ = 0": [0, 0, 0, 45, 45, 48, 48, 52, 52, 57, 65, 65, 72, 75, 80, 85, 95, 98, 105, 105, 108, 123, 125, 129, 141, 141, 141, 148, 152, 153, 157, 157, 160, 165, 186, 200, 200, 216, 217, 229, 233, 254, 262, 272, 293], "ζ = 3/4*": [32, 35, 42, 44, 46, 51, 53, 54, 56, 66, 67, 71, 74, 76, 80, 86, 88, 99, 106, 110, 111, 120, 125, 126, 132, 137, 143, 145, 151, 152, 152, 165, 171, 180, 192, 192, 203, 217, 222, 232, 237, 253, 256, 265, 287], "ζ = 3/2": [40, 43, 45, 46, 47, 51, 56, 59, 62, 64, 66, 75, 80, 81, 87, 89, 93, 97, 100, 111, 114, 114, 126, 129, 132, 133, 144, 146, 149, 153, 162, 165, 178, 179, 180, 191, 211, 214, 226, 229, 238, 244, 257, 267, 279]}, "(ζ, ζ, 0)": {"ζ = 0": [0, 0, 0, 45, 45, 48, 48, 52, 52, 57, 65, 65, 72, 75, 80, 85, 95, 98, 105, 105, 108, 123, 125, 129, 141, 141, 141, 148, 152, 153, 157, 157, 160, 165, 186, 200, 200, 216, 217, 229, 233, 254, 262, 272, 293], "ζ = 1/3*": [42, 43, 45, 49, 51, 53, 54, 57, 59, 63, 73, 75, 80, 84, 86, 92, 92, 98, 102, 108, 113, 117, 120, 130, 133, 138, 141, 148, 153, 153, 159, 162, 174, 178, 186, 193, 200, 213, 222, 241, 242, 244, 254, 271, 271], "ζ = 1/2": [40, 43, 45, 46, 47, 51, 56, 59, 62, 64, 66, 75, 80, 81, 87, 89, 93, 97, 100, 111, 114, 114, 126, 129, 132, 133, 144, 146, 149, 153, 162, 165, 178, 179, 180, 191, 211, 214, 226, 229, 238, 244, 257, 267, 279]}, "(0, 0, ζ)": {"ζ = 0": [0, 0, 0, 45, 45, 48, 48, 52, 52, 63, 65, 65, 72, 72, 75, 85, 95, 95, 105, 105, 108, 125, 125, 132, 141, 141, 141, 141, 152, 157, 157, 160, 160, 162, 200, 200, 216, 216, 229, 233, 233, 235, 254, 267, 299], "ζ = 3/4*": [16, 16, 33, 40, 40, 47, 49, 53, 53, 66, 66, 68, 70, 72, 72, 87, 87, 91, 106, 114, 114, 120, 123, 123, 138, 138, 144, 146, 146, 152, 152, 167, 167, 174, 192, 192, 222, 222, 226, 232, 232, 238, 253, 269, 299], "ζ = 3/2": [24, 24, 35, 35, 46, 47, 48, 54, 54, 66, 67, 67, 76, 76, 80, 80, 91, 91, 99, 100, 116, 116, 129, 129, 137, 137, 143, 144, 144, 148, 148, 177, 177, 180, 180, 180, 225, 227, 227, 230, 230, 240, 252, 270, 299]}}, "density_of_states": {"bin_width_cm-1": 20, "percent_of_modes": [0, 3, 17, 10, 9, 9, 9, 11, 7, 5, 5, 6, 5, 3, 2]}, "mean_frequency_cm-1": 132, "mean_frequency_by_element_cm-1": {"Cs": 54, "Mn": 152, "Cl": 151}, "debye_temperature_of_the_mean_frequency_K": 252, "widest_gap_cm-1": 0, "zero_point_energy_meV_per_atom": 24.5, "vibrational_free_energy_meV_per_atom": {"50 K": 23, "100 K": 17, "200 K": -9, "298 K": -46, "600 K": -203, "1000 K": -471}, "vibrational_entropy_J_per_K_mol_atoms": {"50 K": 6.8, "100 K": 17.0, "200 K": 31.4, "298 K": 40.8, "600 K": 57.8, "1000 K": 70.5}, "isochoric_heat_capacity_J_per_K_mol_atoms": {"50 K": 10.7, "100 K": 18.3, "200 K": 22.8, "298 K": 23.9, "600 K": 24.7, "1000 K": 24.8}, "isochoric_specific_heat_at_298_K_J_per_g_K": 0.407, "mean_on_site_force_constant_N_per_m": {"Cs": 25, "Mn": 89, "Cl": 56}, "rms_displacement_along_one_axis_at_298_K_Å": {"Cs": 0.155, "Mn": 0.121, "Cl": 0.141}, "rms_displacement_along_one_axis_at_0_K_Å": {"Cs": 0.051, "Mn": 0.051, "Cl": 0.063}, "rms_displacement_by_axis_at_298_K_Å": {"Cs": {"c": 0.171, "perpendicular to c": 0.146}, "Mn": {"c": 0.11, "perpendicular to c": 0.126}, "Cl": {"c": 0.141, "perpendicular to c": 0.141}}}, "structure": {"cell": {"a": 7.239, "c": 27.267}, "sites": [["Cs", "3a", 0, 0, 0], ["Cs", "6c", 0, 0, 0.2196], ["Mn", "3b", 0, 0, 0.5], ["Mn", "6c", 0, 0, 0.3844], ["Cl", "9e", 0.5, 0, 0], ["Cl", "18h", 0.1596, 0.8404, 0.5571]], "relaxed_in": "r²SCAN+U+rVV10 (U = 1.7 eV on Mn)", "starting_structure": "a measured one from the Crystallography Open Database"}, "ground_state": {"method": "r²SCAN+U+rVV10", "program": "dft", "energy_above_hull_meV_per_atom": 0, "magnetic_order": "antiferromagnetic"}, "notes_on_the_results": {"notes": ["The zone's boundary is listed only where a wave doubles the cell. The softest mode there has 43% of its kinetic energy on Cl, 43% on Cs and 14% on Mn, and moves the atoms mostly perpendicular to c. Cl moves furthest.", "The spectrum has no gap wider than 6 cm⁻¹.", "The forces are those of its calculated antiferromagnetic order at 0 K."]}, "run_times": {"this_property": ["r²SCAN+U+rVV10 single point, 54 runs (spin-polarised): from 15 s (30 atoms, 16 k-points) to 41 s (60 atoms, 8 k-points) on 16 vCPUs (AMD EPYC), summing to 27 min.", "PBEsol+U single point (30 atoms, 16 k-points, spin-polarised): 19 s on 4 vCPUs (AMD EPYC).", "PBEsol+U single point (30 atoms, 50 k-points, spin-polarised): 13 s on 16 vCPUs (AMD EPYC).", "PBEsol+U relaxation (30 atoms, 16 k-points, spin-polarised, 5 steps): 13 s on 16 vCPUs (AMD EPYC).", "PBEsol+U single point with band energies, 2 runs (30 atoms, 50 k-points, spin-polarised): 15 s (bands at 4 k-points) and 44 s (bands at 25 k-points) on 16 vCPUs (AMD EPYC).", "PBEsol+U DFPT permittivity and Born charges with their ground state (30 atoms, 16 k-points, further k-points of its own for the field's response, spin-polarised): 50 s on 16 vCPUs (AMD EPYC).", "phonopy, phonon spectrum and thermal properties from given force constants (15 atoms): 11 s on 4 vCPUs (Intel Xeon).", "phonopy, phonon density of states from given force constants (15 atoms): 4 s on 4 vCPUs (Intel Xeon).", "phonopy, phonon dispersion from given force constants (15 atoms): 2 s on 4 vCPUs (Intel Xeon).", "Together these used 7.8 vCPU-hours."]}}